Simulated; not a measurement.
{"material": "amorphous SnO₂", "defect": "interstitial O", "method": "These results are calculated by density functional theory, in the hybrid HSE06 unless a key names another functional. The film is modelled by 6 periodic cells, with no surface, which were chosen from 8 for a low energy and a wide gap. First the learned potential PET-MAD-S 1.6 quenched them from the melt at about 60 K/ps, with springs to keep hot anions from pairing. r²SCAN then aged each by keeping whichever of over 100 local disturbances lowered it, and r²SCAN+rVV10 relaxed it to zero stress. Plain r²SCAN then relaxed its atoms once more. Each site is a random hollow of a cell. The film only relaxes about the defect, and isn't melted or annealed with it. The search can move the defect by a bond or more, and to another place at each charge. Our plane-wave PAW DFT code relaxed each charge at fixed volume and spin, first in r²SCAN (500 eV) from distorted starts and from the neighbouring charges' structures, and then in HSE06 (450 eV) from the best of those, at the k-point (¼, ¼, ¼), with Γ too for the band edges. Spin–orbit coupling and zero-point motion are left out. Charged cells have Kumagai and Oba's correction, and vertical levels that of Gake et al., both in our own code, with the film's dielectric constants from perturbation theory in r²SCAN, at Γ in one to three of its cells.", "known_error": "In our tests, mostly on vacancies, H and main-group guests in oxides and nitrides, a site's thermodynamic level in HSE06 moved by 0.05 eV in VASP at the same structures (root mean square), by 0.2 in a cell four times as large, and by 0.2 with 60% more starts, which moved a mean of six sites by 0.1. Most hardly moved, and a few by 1 eV or more. Those starts moved HSE06's vertical levels by 0.4 eV, and formation energies in both HSE06 and r²SCAN by 0.2, apart from two sites in Si₃N₄. Where we compared them, HSE06's gaps of such cells lay from about 1.5 eV under measured ones (SiO₂ and AlN) to about 1 over (Nb₂O₅), so whether a level near an edge is in a real film's gap isn't settled.", "check_against_measurements": "In HSE06, eleven vertical levels in amorphous oxides were 0.9 eV from measured absorption, photoemission and detrapping energies (root mean square), which misses our bar of 0.6, though an absorption also has the attraction that these leave out. The error in a change was 1.2 eV, against 2.1 for predicting none. HSE06's thermodynamic levels in two silicate glasses failed against redox potentials in melts: under 80% of pairs were in order, and changes were worse than predicting none. A melt compensates each charge and these cells don't, and the errors follow the defect's charge, by about 1 eV for each unit.", "definitions": "A level is the Fermi level at which two relaxed charges are equal in energy, whatever barrier lies between them. A vertical level keeps the atoms of its first charge, and has no attraction between electron and hole. Each method's edges are its own highest filled and lowest empty levels of the same cell with nothing added. They can be tail states, and they and the film's own traps can lie on the miscoordinated atoms that a fast quench leaves. U is the level at which a charge gains an electron less that at which it loses one. It is given only at sites where every carrier is on or beside the defect, so its mean needn't be the difference of the mean levels. A carrier counts as spread if under about half of it lies in a sphere of 15 atoms' volume. So small a cell can't hold a shallow, hydrogen-like state. A state with no unpaired electron is spin-restricted. Each method has its own state of each charge, which is the lowest that it found, except that one with a spread carrier has to be 0.7 eV lower to count, and one with a carrier trapped elsewhere 0.5 eV. Charges that weren't tried can be lower, as the film itself can trap further carriers. A bond is any contact within 0.45 Å of the covalent radii's sum that no third atom bridges at over 80°. Formation energies have the Fermi level at the method's own valence edge, and exchange atoms with O₂ molecules. They leave out what the glass itself gained, where undoing the defect shows a gain. An atom's spin or share is that in its Voronoi cell.", "charges_tried": ["+1", "0", "−1", "−2"], "site": "2 of 6", "place_angstrom": [8.68, 1.44, 2.31], "the_host_cells_atoms_by_number_of_bonds_in_r2scan": {"O": {"2": 4, "3": 56, "4": 10}, "Sn": {"5": 3, "6": 23, "7": 9}}, "structure_before_relaxing_made_from_the_r2scan_host": {"lattice_angstrom": [[10.684, 0.079, 0.091], [0.08, 10.885, -0.534], [0.09, -0.547, 10.943]], "positions_angstrom": {"O1": [8.54, 5.95, 9.54], "O2": [9.64, 9.65, 10.54], "O3": [2.0, 9.59, 6.61], "O4": [3.53, 5.63, 8.74], "O5": [5.87, 1.41, 10.62], "O6": [6.85, 0.11, 1.26], "O7": [3.87, 0.98, 1.04], "O8": [8.91, 6.04, 1.43], "O9": [4.25, 3.49, 10.02], "O10": [4.95, 7.93, 4.09], "O11": [1.84, 1.67, 6.07], "O12": [7.99, 8.51, 0.15], "O13": [8.83, 10.23, 6.67], "O14": [2.06, 0.23, 3.37], "O15": [10.3, 2.63, 3.07], "O16": [9.16, 7.64, 7.23], "O17": [1.13, 5.46, -0.35], "O18": [10.37, 3.08, 8.44], "O19": [6.33, 6.54, 7.89], "O20": [7.32, 1.77, 6.34], "O21": [7.61, 7.57, 5.33], "O22": [5.47, 6.43, 10.62], "O23": [8.42, 0.75, 9.79], "O24": [5.09, 8.65, 7.17], "O25": [8.56, 5.65, 3.9], "O26": [0.25, 7.4, 5.25], "O27": [2.28, 2.73, 3.47], "O28": [2.45, 8.67, 4.12], "O29": [8.01, 2.98, 4.08], "O30": [2.71, 10.86, 9.08], "O31": [10.23, 0.19, 2.75], "O32": [5.16, 9.18, 9.87], "O33": [7.83, -0.03, 3.62], "O34": [2.99, 7.88, 9.74], "O35": [8.17, 4.74, 6.55], "O36": [3.17, 7.04, 6.53], "O37": [9.96, 8.47, 2.33], "O38": [4.56, 3.54, 1.83], "O39": [2.04, 3.08, 0.85], "O40": [3.33, 5.92, 1.43], "O41": [6.21, 5.95, 1.94], "O42": [7.56, 8.81, 8.74], "O43": [4.84, 2.38, 5.44], "O44": [2.49, 4.12, 6.51], "O45": [5.7, 3.92, 7.39], "O46": [1.6, 10.46, 0.39], "O47": [0.34, 8.66, 8.39], "O48": [0.48, 5.07, 2.32], "O49": [5.03, 0.73, 3.43], "O50": [10.56, 10.27, 4.71], "O51": [9.55, 3.29, 11.33], "O52": [2.69, 5.81, 3.93], "O53": [1.7, 7.96, 1.78], "O54": [6.39, -0.06, 8.2], "O55": [0.21, 0.35, 8.24], "O56": [5.79, 5.1, 4.61], "O57": [9.85, 1.99, 6.09], "O58": [2.15, 2.53, 8.98], "O59": [0.2, 1.68, 0.08], "O60": [10.86, 7.25, 10.48], "O61": [7.4, 2.97, 1.64], "O62": [6.3, 10.06, 5.16], "O63": [7.15, 8.34, 2.58], "O64": [0.75, 5.83, 7.62], "O65": [4.14, 1.62, 8.04], "O66": [10.81, 4.8, 5.43], "O67": [3.81, -0.05, 5.98], "O68": [7.86, 2.95, 8.66], "O69": [4.33, 9.07, 1.82], "O70": [6.73, 4.84, -0.43], "Sn71": [3.39, 7.47, 2.79], "Sn72": [6.72, -0.47, 10.16], "Sn73": [9.26, 6.26, 5.73], "Sn74": [3.28, 1.38, 4.55], "Sn75": [2.43, 4.4, 2.45], "Sn76": [11.27, 3.11, 10.31], "Sn77": [6.7, 6.65, 3.78], "Sn78": [5.98, 9.79, 3.19], "Sn79": [-0.05, 9.17, 6.4], "Sn80": [3.5, 9.87, 0.16], "Sn81": [9.11, 4.2, 2.53], "Sn82": [7.84, 2.51, 10.61], "Sn83": [1.68, 6.39, 9.24], "Sn84": [3.55, 2.18, -0.57], "Sn85": [7.34, 6.72, 0.41], "Sn86": [6.68, 3.61, 5.5], "Sn87": [8.7, 9.86, 1.45], "Sn88": [0.61, 3.25, 6.6], "Sn89": [1.08, 1.45, 1.98], "Sn90": [4.81, 7.34, 8.83], "Sn91": [10.78, 6.82, 1.3], "Sn92": [2.24, 0.61, 7.71], "Sn93": [4.94, 5.12, 0.56], "Sn94": [7.27, 4.88, 8.37], "Sn95": [0.85, 9.46, 3.05], "Sn96": [3.68, 8.76, 5.74], "Sn97": [0.62, 10.27, 9.58], "Sn98": [3.81, 3.76, 8.0], "Sn99": [8.89, 1.33, 7.81], "Sn100": [5.7, 1.81, 1.82], "Sn101": [1.74, 5.98, 5.78], "Sn102": [5.56, 0.88, 6.69], "Sn103": [9.27, 7.87, 9.33], "Sn104": [7.16, 8.94, 6.75], "Sn105": [9.19, 1.29, 4.32], "O106": [8.68, 1.44, 2.31]}}, "gap_in_hse06_ev": 2.18, "gap_in_r2scan_ev": 1.09, "levels": [{"charges": "+1/0", "above_valence_edge_in_hse06_ev": 1.05, "below_conduction_edge_in_hse06_ev": 1.13, "above_valence_edge_in_r2scan_ev": 0.12}, {"charges": "0/−1", "above_valence_edge_in_hse06_ev": 2.41, "below_conduction_edge_in_hse06_ev": -0.23, "above_valence_edge_in_r2scan_ev": 1.28, "notes_on_hse06": ["Here it lies above the conduction edge, so charge −1 is at best metastable."]}, {"charges": "−1/−2", "above_valence_edge_in_hse06_ev": 1.3, "below_conduction_edge_in_hse06_ev": 0.88, "above_valence_edge_in_r2scan_ev": 0.54}, {"charges": "0/−2", "above_valence_edge_in_hse06_ev": 1.85, "below_conduction_edge_in_hse06_ev": 0.32, "above_valence_edge_in_r2scan_ev": 0.91}], "vertical_levels": [{"from_charge": "+1", "to_charge": "0", "above_valence_edge_in_hse06_ev": 3.08, "below_conduction_edge_in_hse06_ev": -0.9, "notes_on_hse06": ["Here it lies within the conduction band."]}, {"from_charge": "−1", "to_charge": "−2", "above_valence_edge_in_hse06_ev": 3.12, "below_conduction_edge_in_hse06_ev": -0.94, "notes_on_hse06": ["Here it lies within the conduction band."]}], "u_by_charge_in_hse06_ev": {"0": 1.36, "−1": -1.11}, "states_in_hse06": [{"charge": "+1", "unpaired_electrons": 1, "carriers": "on or beside the defect", "lowest_of_the_charges_tried_at_fermi_levels": "below 1.05 eV", "formation_energy_in_hse06_ev": 0.27, "formation_energy_in_r2scan_ev": 1.04, "correction_included_in_hse06_ev": 0.18, "bonds_of_the_added_O": "O at 1.28, Sn at 2.11 Å", "O_atoms_that_moved_over_1.2_angstrom_and_may_have_moved_the_defect": 1, "new_bonds_between_anions": ["O2–O106 at 1.28 Å"], "atoms_with_most_spin": [{"atom": "O106", "spin": 0.53}, {"atom": "O2", "spin": 0.38, "from_the_added_atom_angstrom": 1.3, "bonds": "O at 1.28, Sn at 2.08, Sn at 2.39 Å"}], "other_minima": [{"uncorrected_energy_over_this_in_hse06_ev": 0.4, "unpaired_electrons": 1}], "unpaired_electrons_tried_in_either_method": [1, 3], "starts": {"HSE06": 2, "r²SCAN": 27}, "largest_force_ev_per_angstrom": 0.026, "relaxed_positions_of_atoms_that_moved_over_0.15_angstrom": {"O2": [9.79, 9.81, 10.38], "O3": [2.06, 9.51, 6.72], "O6": [6.63, 0.03, 1.3], "O12": [8.19, 8.52, 0.19], "O30": [2.84, 10.9, 8.99], "O31": [10.32, 0.19, 2.94], "O50": [10.68, 10.2, 4.81], "O64": [0.76, 5.96, 7.69], "Sn78": [5.79, 9.78, 3.22], "Sn87": [8.52, 9.65, 1.82], "Sn92": [2.35, 0.59, 7.59], "Sn97": [0.89, 10.35, 9.41], "O106": [9.13, 0.16, 0.93]}}, {"charge": "0", "unpaired_electrons": 0, "carriers": "on or beside the defect", "lowest_of_the_charges_tried_at_fermi_levels": "above 1.05 eV and below 1.85 eV", "formation_energy_in_hse06_ev": 1.32, "formation_energy_in_r2scan_ev": 1.16, "bonds_of_the_added_O": "O at 1.43, Sn at 2.08, Sn at 2.38 Å", "O_atoms_that_moved_over_1.2_angstrom_and_may_have_moved_the_defect": 1, "new_bonds_between_anions": ["O6–O106 at 1.43 Å"], "other_minima": [{"uncorrected_energy_over_this_in_hse06_ev": 0.1, "unpaired_electrons": 0}, {"uncorrected_energy_over_this_in_hse06_ev": 0.29, "unpaired_electrons": 0}], "unpaired_electrons_tried_in_either_method": [0, 2], "starts": {"HSE06": 3, "r²SCAN": 34}, "largest_force_ev_per_angstrom": 0.03, "relaxed_positions_of_atoms_that_moved_over_0.15_angstrom": {"O5": [5.74, 1.36, 10.55], "O6": [7.03, 0.03, 1.19], "O7": [3.41, 0.98, 1.14], "O14": [2.16, 0.11, 3.35], "O15": [10.13, 2.73, 3.12], "O20": [7.24, 1.86, 6.62], "O29": [7.5, 2.55, 4.16], "O31": [10.38, 0.27, 2.72], "O33": [7.98, -0.16, 3.55], "O46": [1.53, 10.25, 0.34], "O54": [6.28, -0.17, 8.14], "O56": [5.85, 4.9, 4.46], "O59": [0.39, 1.64, 0.05], "O61": [7.42, 3.69, 1.77], "O65": [4.12, 1.65, 7.9], "O68": [7.97, 3.03, 8.82], "Sn81": [9.27, 4.38, 2.4], "Sn82": [7.76, 2.48, 10.76], "Sn86": [6.64, 3.62, 5.7], "Sn87": [8.92, 9.89, 1.37], "Sn89": [1.35, 1.34, 1.86], "Sn100": [6.09, 2.47, 2.72], "O106": [7.37, 1.38, 1.49]}}, {"charge": "−1", "unpaired_electrons": 1, "carriers": "on or beside the defect", "formation_energy_in_hse06_ev": 3.73, "formation_energy_in_r2scan_ev": 2.44, "correction_included_in_hse06_ev": 0.04, "bonds_of_the_added_O": "Sn at 2.06, Sn at 2.25, Sn at 2.38 Å", "atoms_with_most_spin": [{"atom": "O106", "spin": 0.51}, {"atom": "O6", "spin": 0.5, "from_the_added_atom_angstrom": 2.1, "bonds": "Sn at 2.07, Sn at 2.15 Å"}], "unpaired_electrons_tried_in_either_method": [1], "starts": {"HSE06": 1, "r²SCAN": 23}, "largest_force_ev_per_angstrom": 0.022, "relaxed_positions_of_atoms_that_moved_over_0.15_angstrom": {"O1": [8.34, 6.06, 9.63], "O2": [9.69, 9.77, 10.41], "O4": [3.55, 5.54, 8.99], "O5": [6.11, 1.43, 10.89], "O6": [6.83, -0.21, 1.29], "O7": [3.44, 1.02, 1.09], "O8": [8.73, 6.27, 1.37], "O9": [4.11, 3.15, 10.24], "O12": [8.25, 8.55, 0.27], "O14": [2.27, 0.15, 3.33], "O15": [10.0, 3.01, 3.17], "O16": [8.98, 7.54, 7.29], "O18": [10.19, 2.96, 8.42], "O20": [7.26, 1.91, 6.58], "O22": [5.38, 7.57, 10.5], "O25": [8.41, 5.59, 3.96], "O26": [0.18, 7.36, 5.4], "O29": [7.4, 2.63, 4.04], "O30": [2.6, 10.95, 8.93], "O31": [10.48, 0.46, 2.74], "O32": [4.94, 10.09, 9.72], "O33": [8.02, -0.08, 3.63], "O34": [2.97, 7.99, 9.53], "O35": [8.03, 4.72, 6.61], "O37": [10.06, 8.73, 2.28], "O38": [4.72, 3.26, 2.2], "O39": [1.74, 3.3, 1.07], "O40": [3.32, 5.67, 1.59], "O41": [5.81, 6.25, 1.94], "O45": [5.54, 3.97, 7.48], "O46": [1.65, 10.24, 0.28], "O48": [0.26, 5.42, 2.43], "O50": [10.72, 10.26, 4.68], "O52": [2.55, 5.81, 4.05], "O55": [0.22, 0.29, 8.07], "O58": [1.96, 2.73, 8.67], "O59": [0.39, 1.64, -0.02], "O61": [7.22, 3.88, 1.53], "O66": [10.76, 4.81, 5.61], "O68": [7.67, 3.1, 8.97], "O70": [6.11, 5.48, -0.52], "Sn72": [6.86, -0.41, 10.19], "Sn75": [2.02, 4.48, 2.64], "Sn78": [6.13, 9.84, 3.14], "Sn80": [3.66, 9.72, 0.15], "Sn81": [9.07, 4.53, 2.36], "Sn82": [7.99, 2.42, 10.77], "Sn84": [4.04, 1.68, -0.7], "Sn85": [6.95, 7.12, 0.44], "Sn86": [6.51, 3.65, 5.64], "Sn87": [8.92, 10.16, 1.33], "Sn89": [1.51, 1.34, 1.75], "Sn90": [4.67, 7.28, 8.58], "Sn91": [10.61, 7.05, 1.27], "Sn93": [4.96, 4.68, 0.88], "Sn94": [7.14, 4.94, 8.49], "Sn95": [1.01, 9.52, 3.03], "Sn97": [0.73, 10.22, 9.47], "Sn98": [3.72, 3.7, 8.19], "Sn100": [6.31, 2.11, 2.4], "Sn101": [1.71, 6.0, 5.93], "Sn105": [9.22, 1.49, 4.16], "O106": [8.07, 1.5, 1.51]}}, {"charge": "−2", "unpaired_electrons": 0, "lowest_of_the_charges_tried_at_fermi_levels": "above 1.85 eV", "formation_energy_in_hse06_ev": 5.03, "formation_energy_in_r2scan_ev": 2.98, "correction_included_in_hse06_ev": 0.3, "bonds_of_the_added_O": "Sn at 2.07, Sn at 2.11, Sn at 2.23 Å", "O_atoms_that_moved_over_1.2_angstrom_and_may_have_moved_the_defect": 1, "unpaired_electrons_tried_in_either_method": [0], "starts": {"HSE06": 2, "r²SCAN": 15}, "largest_force_ev_per_angstrom": 0.023, "relaxed_positions_of_atoms_that_moved_over_0.15_angstrom": {"O1": [8.33, 6.1, 9.66], "O2": [9.72, 9.78, 10.38], "O4": [3.56, 5.54, 8.96], "O5": [6.17, 1.39, 10.87], "O6": [6.57, -0.2, 1.45], "O7": [3.48, 1.01, 1.06], "O8": [8.71, 6.35, 1.37], "O9": [4.17, 3.14, 10.24], "O10": [4.86, 7.77, 4.18], "O12": [8.18, 8.67, 0.26], "O14": [2.31, 0.16, 3.32], "O15": [10.07, 3.16, 3.21], "O16": [8.99, 7.55, 7.31], "O18": [10.21, 2.93, 8.4], "O20": [7.28, 1.9, 6.56], "O22": [5.35, 7.63, 10.49], "O23": [8.5, 0.75, 9.63], "O25": [8.41, 5.6, 3.96], "O26": [0.18, 7.34, 5.4], "O29": [7.4, 2.65, 3.97], "O30": [2.61, 10.98, 8.91], "O31": [10.52, 0.55, 2.75], "O32": [4.92, 10.09, 9.65], "O33": [8.04, 0.01, 3.62], "O34": [2.96, 7.99, 9.5], "O35": [8.03, 4.71, 6.63], "O37": [10.05, 8.86, 2.21], "O38": [4.83, 3.15, 2.18], "O39": [1.77, 3.29, 1.06], "O40": [3.37, 5.62, 1.63], "O41": [5.83, 6.25, 1.95], "O45": [5.57, 3.96, 7.49], "O46": [1.68, 10.25, 0.26], "O48": [0.25, 5.48, 2.39], "O50": [10.76, 10.24, 4.7], "O51": [9.71, 3.42, 11.3], "O52": [2.5, 5.81, 4.05], "O55": [0.25, 0.28, 8.04], "O58": [1.99, 2.74, 8.66], "O59": [0.4, 1.65, -0.04], "O61": [7.23, 3.92, 1.44], "O66": [10.76, 4.8, 5.63], "O68": [7.7, 3.11, 9.03], "O70": [6.05, 5.57, -0.53], "Sn75": [1.98, 4.49, 2.63], "Sn76": [11.42, 3.12, 10.33], "Sn78": [6.13, 9.88, 3.01], "Sn80": [3.7, 9.71, 0.13], "Sn81": [9.05, 4.58, 2.32], "Sn82": [8.13, 2.35, 10.78], "Sn84": [4.06, 1.69, -0.72], "Sn85": [6.94, 7.18, 0.46], "Sn86": [6.52, 3.64, 5.62], "Sn87": [8.87, 10.34, 1.28], "Sn89": [1.55, 1.34, 1.74], "Sn90": [4.66, 7.27, 8.56], "Sn91": [10.59, 7.14, 1.3], "Sn92": [2.29, 0.54, 7.54], "Sn93": [5.07, 4.63, 0.93], "Sn94": [7.14, 4.93, 8.53], "Sn95": [1.02, 9.57, 3.01], "Sn97": [0.75, 10.23, 9.45], "Sn98": [3.75, 3.69, 8.18], "Sn100": [6.39, 1.93, 2.27], "Sn101": [1.71, 5.99, 5.94], "Sn105": [9.22, 1.61, 4.08], "O106": [8.28, 1.6, 1.49]}}]}